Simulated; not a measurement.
{"formula": "CaFe5P3", "space_group": "Cmcm", "property": "Bader charges", "method": {"name": "r²SCAN, with Bader's analysis of the density", "program": "our DFT code", "known_error": "In our tests on over 100 crystals, our DFT code's and VASP's mean charges of an element differed by 0.01 e in the median, and by about 0.3 e at most, in perchlorates, where our DFT code's match a calculation with all the electrons."}, "notes": ["Sites are numbered by element in the order of the structure's list, and are given only where an element's atoms differ by 0.05 e or more.", "A Bader charge is not an oxidation state: in a salt it's usually smaller, and in an alloy it also counts how the atoms share the space.", "Our own script averages the atoms' charges, and gives any maximum of the density on a bond between two like atoms of a non-metal or metalloid to those atoms.", "Electrons between the atoms, as in an electride, count as an atom's unless the density has a maximum there.", "The remaining notes are on the crystal's structure and ground state.", "r²SCAN puts the magnetic metals Cr, Fe and Co too low in energy beside many of their compounds, so one that has been made can seem unstable, most of all where that element is among its competing phases.", "r²SCAN can give a metal moments that are too large, or that the real one lacks, and can choose the wrong order."], "caution": "The crystal's structure or ground state is in some doubt; see the notes after the results.", "structure": {"cell": {"a": 3.697, "b": 11.995, "c": 11.292}, "sites": [["Ca", "4c", 0, 0.1633, 0.25], ["Fe", "4a", 0, 0, 0], ["Fe", "8f", 0, 0.1928, 0.5563], ["Fe", "8f", 0, 0.443, 0.1444], ["P", "4c", 0, 0.8776, 0.25], ["P", "8f", 0, 0.3792, 0.5511]], "relaxed_in": "r²SCAN", "starting_structure": "a calculated one from the Alexandria database"}, "values": {"mean_charges_e": {"Ca": 1.42, "Fe": 0.37, "P": -1.09}, "charges_of_unlike_sites_e": {"Fe1": 0.42, "Fe2": 0.36, "Fe3": 0.35, "P1": -1.05, "P2": -1.11}, "mean_basin_volumes_Å3": {"Ca": 13.2, "Fe": 11.4, "P": 18.4}}, "ground_state": {"method": "r²SCAN", "program": "our DFT code", "energy_above_hull_meV_per_atom": 42, "magnetic_order": "antiferromagnetic"}, "notes_on_the_results": {"notes": ["The remaining notes are on the crystal's structure and ground state.", "In its magnetic order, a distortion strains the crystal by up to 0.5% and shifts atoms by up to 0.09 Å, which is averaged out in the structure that is given."]}, "run_times": {"this_property": ["Our DFT code, r²SCAN single point with Bader charges (36 atoms, 240 k-points, spin-polarised): 3.0 min on 16 vCPUs (AMD EPYC)."]}}